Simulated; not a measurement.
{"material": "Fd-3m TiW(100) [bcc (100)] on Pm-3m YPd₃(100)", "family": "joints between two conductors", "design": {"substrate": "YPd3", "film": "TiW", "fit": 1}, "method": "One abrupt interface between two stoichiometric slabs in vacuum, at 0 K, with the film strained to the substrate. Indices are on the axes of each space group's standard setting. Each crystal was relaxed beforehand in r²SCAN+rVV10 in VASP. The learned potential PET-MAD ranked its faces and endings, and with D3 chose the arrangement, and but for magnetic metals and some other magnets set the film's thinning and inner displacements and each slab's far face, which DFT holds as they are. r²SCAN+rVV10 in our DFT code (PAW, 480 eV, dipole correction) relaxed up to 6 Å on each side of the interface, and the same atoms of each slab alone, for up to three pairs of endings. The values are those of the pair with the highest work of separation less the cost of its two cuts, which is the potential's less what the bare slabs gain in DFT.", "check_against_measurements": {"summary": "The works were compared with published values for 30 pairs. The 6 pairs of solid elements, whose values rest on estimated surface energies, were 0.27 J/m² off (root mean square), but the 24 of a metal on a carbide, nitride or boride, mostly measured as liquid drops and then raised by 28% (the median by which the solid metals' calculated surface energies exceed their liquids' measured surface tensions), were 1.3 J/m² too high on average, and their differences hardly beat predicting none (1.15 against 1.26 J/m²). The work functions of 41 faces, nearly all of elements, were 0.31 eV off, and 0.11 eV too low on average. Works between other compounds, and the distance, are unchecked. About a fifth of the library was added after this comparison: most of its magnets, ordered alloys and semimetals, every crystal of over 24 atoms, and those with Pr, Nd or a noble gas.", "properties": {"work of separation": {"bar": "missed, with an error in a change of 1.18 J/m², against a bar of 0.45 and 1.44 for predicting no change", "least_change_taken_as_resolved": "1.45 J/m²"}, "contact potential": {"bar": "missed, with an error in a change of 0.41 eV, against a bar of 0.30 and 0.82 for predicting no change", "least_change_taken_as_resolved": "0.45 eV"}}}, "warnings": ["TiW is a small ordered cell, which stands for a crystal whose mixed atoms are usually disordered.", "Nothing tests how far the two crystals would react in time, or whether this interface could be grown. Other faces, endings or oxygen contents can give very different values."], "caution": "Some of these results are doubtful; see the notes after them.", "substrate": {"formula": "YPd3", "space_group": "Pm-3m", "lattice_lengths_A": [4.083, 4.083, 4.083], "face": "(100)", "cells_in_the_ending": 1, "outer_planes_before_relaxing": "Pd₂, YPd at 2.0 Å", "on_the_relaxed_bare_face": "each element's outermost atom lies at a depth of 0.0 Å for Pd and 1.9 Å for Y", "bare_work_function_eV": 4.77}, "film": {"formula": "TiW", "space_group": "Fd-3m", "lattice_lengths_A": [6.341, 6.341, 6.341], "face": "(100)", "cells_in_the_ending": 1, "outer_planes_before_relaxing": "TiW, TiW at 1.6 Å", "on_the_relaxed_bare_face": "each element's outermost atom lies at a depth of 0.0 Å for Ti and 0.3 Å for W", "note": "The lattice lengths are the unstrained crystal's, and the bare levels the strained film's.", "bare_work_function_eV": 3.74}, "fit": "4 cells of TiW(100) on 5 of YPd₃(100), with [01-1] along [012], in 83.4 Å² and 124 atoms; the film is strained by +1.8% and +1.8% in the plane and −2.4% along its normal", "values": {"work_of_separation_J_per_m2": 4.43, "shortest_distance_across_A": 2.52, "contact_potential_eV": -1.03}, "standard_errors": {}, "definitions": {"work_of_separation_J_per_m2": "The energy to part the interface into two relaxed slabs, with the film still strained.", "shortest_distance_across_A": "The shortest distance between an atom of the substrate and one of the film.", "contact_potential_eV": "The film's work function less the substrate's, on the bare faces that join."}, "search": ["the learned potential PET-MAD, with D3's dispersion, relaxed 32 placings of 2 pairs of endings, and has a work of separation of 4.80 J/m² for this one", "YPd₃ ends, before relaxing and in one cell of its face, in Pd₂, YPd at 2.0 Å", "TiW ends, before relaxing and in one cell of its face, in TiW, TiW at 1.6 Å", "TiW's indices are on its ordered cell's axes, and its (100) is the (100) face of its parent bcc"], "other_endings": [], "bonding": "shortest distance across 2.52 Å (Ti–Pd, the film's atom first); contacts within 1.17 times their covalent radii and 0.7 Å of both atoms' shortest: Ti–Pd 24.0 per nm² at 2.52–3.07 Å, W–Pd 26.4 per nm² at 2.53–3.12 Å", "structure": {"cell_A": [[4.083, 8.166, 0.0], [-8.166, 4.083, 0.0], [0.0, 0.0, 36.0]], "symbols": "Y Pd Pd Pd Y Pd Pd Pd Y Pd Pd Pd Y Pd Pd Pd Y Pd Pd Pd Y Pd Pd Pd Y Pd Pd Pd Y Pd Pd Pd Y Pd Pd Pd Y Pd Pd Pd Y Pd Pd Pd Y Pd Pd Pd Y Pd Pd Pd Y Pd Pd Pd Y Pd Pd Pd Ti W Ti W Ti W Ti W Ti W Ti W Ti W Ti W Ti W Ti W Ti W Ti W Ti W Ti W Ti W Ti W Ti W Ti W Ti W Ti W Ti W Ti W Ti W Ti W Ti W Ti W Ti W Ti W Ti W Ti W Ti W Ti W", "substrate_atoms": 60, "positions_from_the_learned_potential_A": [[-4.08, 4.09, 6.5], [-2.04, 6.12, 6.74], [-4.08, 6.13, 8.59], [-2.04, 4.08, 8.59], [-4.09, 4.08, 10.66], [-2.04, 6.13, 10.65], [-4.09, 6.12, 12.68], [-2.02, 4.07, 12.65], [-3.95, 3.86, 14.74], [-2.07, 6.07, 14.54], [-4.08, 6.13, 16.22], [-1.78, 5.24, 17.18], [-4.08, 8.17, 6.5], [-2.04, 10.21, 6.74], [-4.08, 10.21, 8.59], [-2.04, 8.17, 8.59], [-4.09, 8.17, 10.66], [-2.04, 10.21, 10.65], [-4.05, 10.27, 12.7], [-2.1, 8.2, 12.7], [-4.22, 8.39, 14.74], [-2.04, 10.21, 14.99], [-4.03, 10.85, 17.17], [-2.64, 8.24, 17.11], [0.0, 0.0, 6.5], [-6.13, 6.12, 6.74], [-0.0, 2.04, 8.59], [-6.13, 4.08, 8.59], [4.08, 8.17, 10.66], [-6.13, 6.13, 10.65], [0.02, 2.07, 12.66], [-6.06, 4.05, 12.7], [-7.94, 4.21, 14.73], [-6.1, 6.17, 14.56], [-1.16, 2.3, 17.16], [-5.53, 4.02, 17.1], [0.0, 4.09, 6.5], [2.04, 6.12, 6.74], [-0.0, 6.13, 8.59], [2.04, 4.08, 8.59], [-0.0, 4.08, 10.66], [2.04, 6.13, 10.65], [-0.02, 6.1, 12.66], [2.02, 4.1, 12.66], [0.0, 4.08, 14.9], [1.98, 6.14, 14.54], [1.17, 5.87, 17.16], [-6.37, 7.02, 17.19], [0.0, 8.17, 6.5], [-2.04, 2.04, 6.74], [-4.08, 2.04, 8.59], [2.04, 8.17, 8.59], [-0.0, 8.17, 10.66], [-2.04, 2.04, 10.65], [-0.04, 10.15, 12.7], [2.04, 8.17, 12.68], [-0.24, 8.03, 14.74], [-1.98, 2.03, 14.54], [-0.05, 9.59, 17.16], [2.04, 8.17, 16.19], [-5.09, 4.09, 29.5], [-6.11, 7.16, 29.27], [-4.07, 6.13, 27.98], [-7.13, 5.11, 27.96], [-6.12, 7.16, 26.4], [-5.09, 4.09, 26.37], [-7.13, 5.11, 24.83], [-4.07, 6.13, 24.83], [-5.1, 4.1, 23.3], [-6.11, 7.15, 23.29], [-4.07, 6.13, 21.72], [-7.16, 5.11, 21.75], [-6.15, 7.1, 20.2], [-5.14, 4.12, 20.19], [-7.34, 5.06, 18.52], [-4.07, 6.13, 18.75], [-3.05, 8.17, 29.5], [-4.07, 11.24, 29.27], [-2.03, 10.21, 27.98], [-5.09, 9.2, 27.96], [-4.07, 11.24, 26.4], [-3.05, 8.17, 26.37], [-5.09, 9.2, 24.83], [-2.03, 10.22, 24.83], [-3.04, 8.17, 23.3], [-4.08, 11.23, 23.29], [-2.03, 10.22, 21.73], [-5.08, 9.17, 21.75], [-4.1, 11.18, 20.2], [-3.01, 8.15, 20.19], [-5.06, 9.0, 18.53], [-2.03, 10.22, 18.8], [-1.01, 2.05, 29.5], [-2.03, 5.11, 29.27], [0.01, 4.09, 27.98], [-3.05, 3.07, 27.96], [-2.03, 5.11, 26.4], [-1.01, 2.05, 26.37], [-3.05, 3.07, 24.83], [0.01, 4.09, 24.83], [-1.02, 2.05, 23.3], [-2.03, 5.12, 23.29], [0.01, 4.09, 21.73], [-3.06, 3.09, 21.75], [-2.0, 5.15, 20.2], [-1.05, 2.07, 20.19], [-3.1, 3.27, 18.53], [0.01, 4.09, 18.76], [1.03, 6.13, 29.5], [0.01, 9.2, 29.27], [2.05, 8.17, 27.98], [-1.01, 7.15, 27.96], [0.01, 9.2, 26.4], [1.03, 6.13, 26.37], [-1.01, 7.15, 24.83], [2.05, 8.17, 24.83], [1.04, 6.13, 23.3], [0.01, 9.2, 23.29], [2.05, 8.18, 21.71], [-0.98, 7.15, 21.75], [0.03, 9.24, 20.2], [1.07, 6.11, 20.19], [-0.82, 7.2, 18.52], [2.05, 8.17, 18.74]], "relaxed_positions_A": [[-4.08, 4.09, 6.5], [-2.04, 6.12, 6.74], [-4.08, 6.13, 8.59], [-2.04, 4.08, 8.59], [-4.09, 4.08, 10.66], [-2.04, 6.13, 10.65], [-4.08, 6.13, 12.7], [-2.02, 4.07, 12.67], [-3.97, 3.89, 14.72], [-2.05, 6.09, 14.58], [-4.08, 6.13, 16.25], [-1.78, 5.21, 17.19], [-4.08, 8.17, 6.5], [-2.04, 10.21, 6.74], [-4.08, 10.21, 8.59], [-2.04, 8.17, 8.59], [-4.09, 8.17, 10.66], [-2.04, 10.21, 10.65], [-4.05, 10.26, 12.69], [-2.09, 8.2, 12.69], [-4.2, 8.36, 14.72], [-2.04, 10.21, 14.93], [-4.0, 10.82, 17.16], [-2.64, 8.26, 17.12], [0.0, 0.0, 6.5], [-6.13, 6.12, 6.74], [-0.0, 2.04, 8.59], [-6.13, 4.08, 8.59], [4.08, 8.17, 10.66], [-6.13, 6.13, 10.65], [0.02, 2.06, 12.67], [-6.08, 4.05, 12.69], [-7.97, 4.19, 14.72], [-6.12, 6.16, 14.59], [-1.11, 2.3, 17.17], [-5.52, 4.0, 17.12], [0.0, 4.09, 6.5], [2.04, 6.12, 6.74], [-0.0, 6.13, 8.59], [2.04, 4.08, 8.59], [-0.0, 4.08, 10.66], [2.04, 6.13, 10.65], [-0.02, 6.11, 12.67], [2.02, 4.1, 12.67], [0.0, 4.08, 14.87], [2.0, 6.13, 14.58], [1.12, 5.87, 17.17], [-6.38, 7.05, 17.19], [0.0, 8.17, 6.5], [-2.04, 2.04, 6.74], [-4.08, 2.04, 8.59], [2.04, 8.17, 8.59], [-0.0, 8.17, 10.66], [-2.04, 2.04, 10.65], [-0.03, 10.16, 12.69], [2.04, 8.17, 12.7], [-0.2, 8.06, 14.72], [-2.0, 2.04, 14.58], [-0.08, 9.61, 17.15], [2.04, 8.17, 16.24], [-5.1, 4.09, 29.52], [-6.12, 7.15, 29.29], [-4.08, 6.13, 28.0], [-7.14, 5.11, 27.98], [-6.12, 7.15, 26.43], [-5.1, 4.09, 26.39], [-7.14, 5.11, 24.86], [-4.08, 6.13, 24.86], [-5.09, 4.09, 23.33], [-6.11, 7.15, 23.33], [-4.08, 6.13, 21.72], [-7.15, 5.1, 21.76], [-6.15, 7.11, 20.22], [-5.13, 4.11, 20.21], [-7.29, 5.07, 18.56], [-4.08, 6.13, 18.78], [-3.06, 8.17, 29.52], [-4.08, 11.24, 29.29], [-2.04, 10.21, 28.0], [-5.1, 9.19, 27.98], [-4.08, 11.24, 26.43], [-3.06, 8.17, 26.39], [-5.1, 9.19, 24.86], [-2.04, 10.21, 24.86], [-3.06, 8.17, 23.33], [-4.08, 11.24, 23.33], [-2.04, 10.21, 21.74], [-5.1, 9.18, 21.76], [-4.1, 11.18, 20.2], [-3.03, 8.15, 20.21], [-5.09, 9.03, 18.56], [-2.04, 10.21, 18.84], [-1.02, 2.04, 29.52], [-2.04, 5.11, 29.29], [0.0, 4.09, 28.0], [-3.06, 3.07, 27.98], [-2.04, 5.11, 26.43], [-1.02, 2.05, 26.39], [-3.06, 3.07, 24.86], [0.01, 4.09, 24.86], [-1.02, 2.04, 23.34], [-2.04, 5.1, 23.33], [0.0, 4.09, 21.75], [-3.06, 3.08, 21.76], [-2.0, 5.15, 20.22], [-1.05, 2.06, 20.22], [-3.07, 3.23, 18.56], [0.0, 4.09, 18.82], [1.03, 6.13, 29.52], [0.01, 9.19, 29.29], [2.05, 8.17, 28.0], [-1.02, 7.15, 27.98], [0.0, 9.19, 26.43], [1.03, 6.13, 26.39], [-1.02, 7.15, 24.86], [2.05, 8.17, 24.86], [1.03, 6.14, 23.34], [0.01, 9.19, 23.33], [2.05, 8.17, 21.72], [-1.01, 7.16, 21.76], [0.03, 9.24, 20.2], [1.06, 6.11, 20.23], [-0.86, 7.19, 18.56], [2.05, 8.17, 18.77]], "largest_force_eV_per_A": 0.017}, "notes_on_the_results": {"warnings": ["The joined cell has rearranged, moving an atom of Pd in YPd₃ by 1.2 Å, and another search could end elsewhere."]}, "run_times": ["structure search with the learned potential PET-MAD and D3 (124 atoms): 200 s on 16 vCPUs (AMD EPYC).", "r²SCAN+rVV10 relaxation of a slab in our DFT code, 3 runs (60 to 124 atoms): 30 to 477 s each on 16 vCPUs (AMD EPYC, Intel Xeon).", "r²SCAN+rVV10 single point of a slab in our DFT code, 3 runs (60 to 124 atoms): 63 to 414 s each on 16 vCPUs (Intel Xeon)."]}